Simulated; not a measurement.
{"formula": "Ag2PbAuCl6", "space_group": "P-1", "property": "Bader charges", "method": {"name": "r²SCAN+rVV10, with Bader's analysis of the density", "program": "our DFT code", "known_error": "In our tests on over 100 crystals, our DFT code's and VASP's mean charges of an element differed by 0.01 e in the median, and by about 0.3 e at most, in perchlorates, where our DFT code's match a calculation with all the electrons."}, "notes": ["Sites are numbered by element in the order of the structure's list, and are given only where an element's atoms differ by 0.05 e or more.", "A Bader charge is not an oxidation state: in a salt it's usually smaller, and in an alloy it also counts how the atoms share the space.", "Our own script averages the atoms' charges, and gives any maximum of the density on a bond between two like atoms of a non-metal or metalloid to those atoms.", "The values leave out spin–orbit coupling.", "The remaining notes are on the crystal's structure and ground state.", "Without a U, the gap in r²SCAN+rVV10 of a compound with moments on an open d shell can be several times too narrow.", "r²SCAN+rVV10 can choose the wrong magnetic order, or give one to a crystal that really has none."], "structure": {"cell": {"a": 6.55, "b": 7.093, "c": 6.776, "alpha": 110.74, "beta": 115.49, "gamma": 90.6}, "sites": [["Ag", "2i", 0.1962, 0.551, 0.4106], ["Pb", "1a", 0, 0, 0], ["Au", "1e", 0.5, 0.5, 0], ["Cl", "2i", 0.0967, 0.2354, 0.4778], ["Cl", "2i", 0.2663, 0.7109, 0.1586], ["Cl", "2i", 0.4372, 0.2532, 0.1506]], "relaxed_in": "r²SCAN+rVV10", "starting_structure": "a calculated one from the Alexandria database"}, "values": {"mean_charges_e": {"Ag": 0.6, "Pb": 1.33, "Au": 0.72, "Cl": -0.54}, "charges_of_unlike_sites_e": {"Cl1": -0.61, "Cl2": -0.5, "Cl3": -0.51}, "mean_basin_volumes_Å3": {"Ag": 20.4, "Pb": 24.2, "Au": 20.5, "Cl": 28.7}}, "ground_state": {"method": "r²SCAN+rVV10", "program": "our DFT code", "energy_above_hull_meV_per_atom": 93, "magnetic_order": "antiferromagnetic"}, "run_times": {"this_property": ["Our DFT code, r²SCAN+rVV10 single point with Bader charges (20 atoms, 90 k-points, spin-polarised): 59 s on 16 vCPUs (Intel Xeon)."]}}